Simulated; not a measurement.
{"title": "Selective deposition: a molecule's loss from a full layer of SiMe₃(NMe₂) [(dimethylamino)trimethylsilane] on a disordered RuO₂ layer on Ru(0001), with 3.8 OH per nm² (a model of ruthenium's native oxide), by heat", "notation": "A star marks what is bound to the surface. Where an atom or a bond is called the face's, it may be the layer's.", "scope": "Only a few sorts of loss were searched, and “the by-product” is whatever leaves the layer. The molecule's going back as it came isn't among them. No other isomer of what leaves was searched.", "series": [{"series": "Selective deposition: a molecule's loss from a layer of SiMe₃(NMe₂) [(dimethylamino)trimethylsilane] on each surface, by heat", "what_changes": "the surface"}, {"series": "Selective deposition: a molecule's loss from a layer of each inhibitor on a disordered RuO₂ layer on Ru(0001), with 3.8 OH per nm² (a model of ruthenium's native oxide), by heat", "what_changes": "the inhibitor"}], "method": {"slab": "The slab has 3 atomic layers of the metal, of which the lowest is held at the bulk's places, under 16 formula units of RuO₂ that a learned potential cooled from 1400 K. r²SCAN+rVV10 chose the places of three split water molecules, and then relaxed shaken forms and the potential's annealed ones, until 60 further shakes gained under 0.02 eV. It carries a layer of SiC₃H₉ from SiMe₃(NMe₂), held by Si–O bonds, in place of some of the face's H (SiMe₃(NMe₂) + H* → SiC₃H₉* + C₂H₇N), with 4 in the cell, or 2.5 per nm². Learned potentials proposed that packing, and it's full by our own criterion. For each sort of loss up to three molecules were tried, from the half that the potential finds better held (or the nearest pairs, for a disulfide), and the easiest is given. A weaker one may go sooner, and the last ones later. For this record DFT relaxed all but the 25 held atoms of the slab's 180 (Ru₉₁Si₄C₁₂H₃₈O₃₅), in a periodic cell of 13.49 by 13.49 Å at 120° (1.57 nm²) that is 27.5 Å high.", "dft": "Plane-wave PAW DFT, with a cutoff of 540 eV (around which the plane waves fade out), the single k-point (0.25, 0.25), Gaussian smearing of 0.2 eV and a dipole correction. Each gas is one molecule in a box, at the same cutoff. Structures were converged on r²SCAN+rVV10's own forces, to 0.03 eV/Å unless a doubt says otherwise, by our optimiser, in which a learned potential only chooses the next point. Each energy is then a single point with a search for lower electronic states, magnetic ones included. The values in optB88-vdW, rev-vdW-DF2 and RPBE are such single points on r²SCAN+rVV10's structures, and not those methods' own minima or saddles. RPBE has no dispersion term, so can put a state that dispersion binds, as it does a large adsorbed molecule, far too high.", "search_for_reactions": "The sorts of reaction were chosen by rule, from the molecule's groups and the face's sites. Each was searched with the potential PET-MAD (PET-MAD-S 1.6, learned from r²SCAN without spin), with D3(BJ) added, from many conformers at a few sites of each kind, by climbing from half-made bonds and by driving them. DFT followed the likeliest paths of the likeliest sorts, going by their tops and by how firmly their products are held. A product is its own path's, and a lower one may lie at another site. A saddle has a negative curvature in DFT, and was followed down on both sides. No barrier was searched for between the layer and a path's own start. A lower path, or another reaction altogether, may exist.", "states": "All of these are r²SCAN+rVV10's, unless a key names another method. An atom's number is its place in the cell, and a bonded neighbour is any atom within about 1.3 times the sum of the covalent radii, which at a saddle can be a mere contact. Energies count from the surface before the step, with any arriving gas far away. An imaginary wavenumber is from DFT's curvature along a direction that the optimiser's model gave, so its size is a lower limit. Atoms' moments are Hirshfeld's. Where a molecule has no bound empty level, its LUMO is a state of its box. The dipole is the whole cell's, and is positive where its positive end is on top. Lists of vibrations hold the other atoms still, and so can give a smaller imaginary one. Positions are those of the molecule and the atoms that hold it, with the vacuum along +z."}, "known_errors": ["This method's transition states missed our check against measurements: r²SCAN+rVV10 put 18 of 19, mostly of small molecules on silicon and metals, lower against the gas than experiments do, and was off by 0.38 eV on average (76% of their mean size, or 3.7 decades in a rate at 250 °C), and rev-vdW-DF2 by 0.30 eV (59%). A second check judged r²SCAN+rVV10's mean errors by pass marks that we fixed beforehand. Its measurements are mostly of small molecules, and its desorptions mostly of weakly bound ones, near 200 K. The 55 free-energy barriers to desorption from metals were 22% off, mostly too high, which passes, but is no better than guessing one value for all (rev-vdW-DF2 was 30% off, mostly too low, and misses). Without Au and Ag r²SCAN+rVV10's error is 32%, which would miss. The 31 on bare oxides and graphite were 18% off, which passes (rev-vdW-DF2 was 29% off, and misses). The 20 prefactors of desorption were 1.5 decades off, mostly too high, which only just passes, but is no better than guessing one value for all. The 16 free-energy barriers to a first reaction on metals were 26% off, mostly too low, which misses (rev-vdW-DF2 was 26% off, mostly too low, and misses). The 14 free-energy barriers to a layer's decomposition on metals were 51% off, mostly too high, which misses, and is no better than guessing one value for all (rev-vdW-DF2 was 50% off, and misses). The worst was four times too high, in a perfect layer that left its fragments no free site, and 3 more layers gave no value. The 10 chances that a precursor reacts at a collision were 4.2 decades off, too high in 8, which misses, and is no better than guessing one value for all (rev-vdW-DF2 was 4.0 decades off, too high in 8, and misses). About half of those references are our estimates from the dose that saturates a face, whereas the calculation is for its best site. The 12 chances that H₂ or CH₄ reacts at a collision with a metal were 1.6 decades off, too high in 12, which passes (rev-vdW-DF2 was 1.0 decades off, too high in 10, and passes). The 43 full layers' densities were 27% off, which misses. On metals the outcome was right for 42 of 43 molecules that react on heating, and 18 of 27 that leave whole, which misses. Another 5 of its slowest cases hadn't ended. No rate was checked for a precursor of Mo, Ru or Hf, on a native oxide, or for any precursor on a layer.", "Outside the rates, energies are electronic ones, extrapolated to no smearing, with no zero-point, thermal or entropy terms and no spin–orbit coupling. They hold for this slab and coverage, and the slab's size wasn't varied for this case.", "The layer is one small, perfect patch, and its neighbours' rearranging adds noise to every energy. A molecule beside a gap, a step or an earlier loss may go much sooner. One that has made further bonds to the face or to its neighbours, which this layer leaves out, may go much later.", "These are calculated steps on ideal slabs, and no forecast of whether or where a film grows, even where the methods agree. A rule that we built on such steps called 22 of 50 published cases of selective deposition rightly (44%), where always saying “no selectivity” gets 25."], "doubts": ["Some of these results are doubtful; see the notes after them."], "reactions": [{"sort": "leaving with a proton of the face's", "equation": "C₃H₉OSi* + H* → C₃H₁₀OSi", "reacting_bonds": {"where_the_path's_search_began": "with the proton of an OH bonded to two Ru, for the second molecule that was tried", "bonds_to_form": ["H127–O126"], "bonds_to_break": ["O81–H127"], "bonds_free_to_break_or_stay": ["O126–Ru82", "O126–Ru88"]}, "outcome": "One saddle was found on the path.", "doubts": ["Some of these results are doubtful; see the notes after them."], "values": [{"quantity": "energy of the highest saddle, from the surface before it", "eV": {"r²SCAN+rVV10": 0.75, "optB88-vdW": 0.64, "rev-vdW-DF2": 0.61, "RPBE": 0.31}, "agreement": "The slab's 3 methods with dispersion agree on the sign, and span 0.14 eV, or 19% of r²SCAN+rVV10's value. RPBE, without dispersion, has the same sign as r²SCAN+rVV10."}, {"quantity": "reaction energy with all the products on the surface, from the surface before it", "eV": {"r²SCAN+rVV10": 0.34, "optB88-vdW": 0.23, "rev-vdW-DF2": 0.22, "RPBE": 0.03}, "agreement": "The slab's 3 methods with dispersion agree on the sign, and span 0.12 eV, or 35% of r²SCAN+rVV10's value."}, {"quantity": "reaction energy with the by-product in the gas, from the surface before it", "eV": {"r²SCAN+rVV10": 2.06, "optB88-vdW": 1.88, "rev-vdW-DF2": 1.59, "RPBE": -0.49}, "agreement": "The slab's 3 methods with dispersion agree on the sign, and span 0.47 eV, or 23% of r²SCAN+rVV10's value. RPBE, without dispersion, has the opposite sign to r²SCAN+rVV10."}, {"quantity": "desorption energy of the by-product, which includes the surface's relaxation afterwards, with no barrier searched for", "eV": {"r²SCAN+rVV10": 1.73, "optB88-vdW": 1.65, "rev-vdW-DF2": 1.38, "RPBE": -0.52}, "agreement": "The slab's 3 methods with dispersion agree on the sign, and span 0.35 eV, or 20% of r²SCAN+rVV10's value. RPBE, without dispersion, has the opposite sign to r²SCAN+rVV10."}], "notes": ["In optB88-vdW the atoms' moments differ much from r²SCAN+rVV10's in the surface before the step, the saddle, the path's end and the surface after the step.", "In rev-vdW-DF2 the atoms' moments differ much from r²SCAN+rVV10's in the surface before the step, the saddle, the path's end and the surface after the step.", "In RPBE the atoms' moments differ much from r²SCAN+rVV10's in the surface before the step, the saddle, the path's end and the surface after the step."], "states": [{"state": "the path's start", "is": "a minimum", "energy_eV": 0.01, "lengths_Å": {"H127–O126": 3.7, "O81–H127": 0.98, "O126–Ru82": 2.11, "O126–Ru88": 2.12}}, {"state": "the saddle", "is": "a saddle", "energy_eV": 0.75, "lengths_Å": {"H127–O126": 1.3, "O81–H127": 1.17, "O126–Ru82": 2.05, "O126–Ru88": 3.83}, "angles_deg": {"O81–H127–O126": 167, "Ru82–O126–H127": 102, "Ru88–O126–H127": 131}, "imaginary_wavenumber_per_cm": 1036, "bonded_neighbours_Å": {"O81": "H127 1.17, Ru91 1.98, Ru121 2.00", "Ru82": "O122 1.85, O93 1.98, O126 2.05, O92 2.08, O99 2.10, Ru60 2.80", "Ru88": "O120 1.92, O98 1.98, O119 1.99, O92 2.03, Ru55 2.55, Ru56 2.69, Ru51 2.74", "O126": "Si168 1.67, Ru82 2.05", "H127": "O81 1.17"}, "bader_charges_e": {"O81": -0.99, "Ru82": 1.46, "Ru88": 1.17, "O126": -1.37, "H127": 0.65}, "moments_muB": {"cell": -0.98, "O81": 0.07, "Ru82": -0.5, "Ru88": -0.84, "O126": -0.01, "H127": 0.0}, "work_function_eV": 4.9, "dipole_e_Å": 0.32, "other_bonds_since_the_reactants": "Ru55–O92 parted"}, {"state": "the path's end", "is": "a minimum", "energy_eV": 0.34, "lengths_Å": {"H127–O126": 0.99, "O81–H127": 2.59, "O126–Ru82": 2.14, "O126–Ru88": 3.26}, "bonded_neighbours_Å": {"O81": "Ru91 1.84, Ru121 1.96", "Ru82": "O122 1.84, O93 2.00, O92 2.06, O99 2.06, O126 2.14, Ru60 2.78", "Ru88": "O120 1.92, O98 1.97, O119 1.99, O92 2.04, Ru55 2.55, Ru56 2.70, Ru51 2.72", "O126": "H127 0.99, Si168 1.71, Ru82 2.14", "H127": "O126 0.99"}, "bader_charges_e": {"O81": -0.77, "Ru82": 1.43, "Ru88": 1.17, "O126": -1.39, "H127": 0.64}, "moments_muB": {"cell": -1.04, "O81": 0.07, "Ru82": -0.52, "Ru88": -0.83, "O126": -0.01, "H127": 0.0}, "work_function_eV": 4.79, "dipole_e_Å": 0.42, "other_bonds_since_the_reactants": "Ru55–O92 parted"}, {"state": "the surface after the step", "is": "a minimum", "bonded_neighbours_Å": {"O81": "Ru91 1.83, Ru121 1.97", "Ru82": "O122 1.85, O93 2.00, O92 2.01, O99 2.05, Ru60 2.78", "Ru88": "O120 1.91, O98 1.97, O119 1.98, O92 2.03, Ru55 2.57, Ru56 2.71, Ru51 2.76"}, "bader_charges_e": {"O81": -0.75, "Ru82": 1.23, "Ru88": 1.19}, "moments_muB": {"cell": -1.74, "O81": 0.07, "Ru82": -0.58, "Ru88": -1.0}, "work_function_eV": 5.06, "cell's_moment_by_method_muB": {"r²SCAN+rVV10": 1.7, "rev-vdW-DF2": 0.0, "optB88-vdW": 0.1, "RPBE": 0.5}, "dipole_e_Å": 0.19, "other_bonds_since_the_reactants": "Ru55–O92 parted"}, {"state": "the leaving gas", "is": "a molecule of SiC₃H₁₀O", "lengths_Å": {"H127–O126": 0.96}, "bonded_neighbours_Å": {"O126": "H127 0.96, Si168 1.66", "H127": "O126 0.96"}, "bader_charges_e": {"O126": -1.43, "H127": 0.58}, "homo_lumo_gap_eV": {"r²SCAN+rVV10": 6.58}}], "vibrations_at_its_top": {"method": "r²SCAN+rVV10, harmonic, with imaginary wavenumbers written as negative", "moving_atoms": "C3H10OSi", "zero_point_energy_less_the_reactants_eV": -0.16, "wavenumbers_per_cm": [3127, 3118, 3110, 3094, 3060, 3054, 3019, 2980, 2972, 1454, 1446, 1441, 1432, 1427, 1419, 1376, 1268, 1261, 1256, 1184, 883, 845, 838, 815, 760, 744, 685, 672, 650, 623, 509, 309, 307, 292, 246, 228, 223, 208, 172, 151, 127, 91, 80, 43, -1027]}, "positions_Å": {"the saddle": "Ru51 1.31 0.81 10.17; Ru55 2.69 -1.56 10.04; Ru56 4.04 0.86 10.14; Ru60 5.40 -1.58 10.27; O81 7.62 1.81 14.18; Ru82 6.35 -1.10 12.86; Ru88 2.77 -0.25 12.23; Ru91 9.27 2.84 13.82; O92 4.42 -1.42 12.15; O93 6.73 0.65 12.02; O98 1.21 0.96 12.18; O99 5.60 -2.94 13.55; O119 1.31 -1.42 12.90; O120 4.02 1.20 12.06; Ru121 6.89 2.58 12.49; O122 7.95 -1.24 13.78; O126 5.87 0.11 14.45; H127 6.84 0.96 14.43; Si168 4.84 -0.10 15.73; C169 3.45 1.14 15.58; H170 2.85 0.98 14.68; H171 2.76 1.05 16.43; H172 3.82 2.16 15.55; C173 4.08 -1.81 15.78; H174 3.47 -1.88 16.68; H175 4.82 -2.60 15.80; H176 3.40 -2.00 14.93; C177 5.84 0.11 17.29; H178 6.52 -0.74 17.40; H179 5.21 0.17 18.17; H180 6.45 1.02 17.25", "the surface after the step": "Ru51 1.31 0.81 10.16; Ru55 2.68 -1.55 10.03; Ru56 4.04 0.85 10.13; Ru60 5.38 -1.56 10.18; O81 7.82 1.81 14.11; Ru82 6.27 -1.24 12.79; Ru88 2.76 -0.25 12.24; Ru91 9.31 2.84 13.80; O92 4.38 -1.47 12.14; O93 6.68 0.58 12.08; O98 1.22 0.96 12.19; O99 5.53 -2.97 13.59; O119 1.31 -1.43 12.91; O120 4.02 1.18 12.06; Ru121 6.94 2.50 12.50; O122 7.79 -1.22 13.84"}, "notes_on_the_results": {"doubts": ["The single point of the path's start has a force of 0.27 eV/Å, where the run that made its structure had 0.02.", "The program warned of the electronic state or energy of the saddle (changed order).", "The program warned of the electronic state or energy of the path's end (changed order)."]}}], "rates": {"about": "Rates are by transition-state theory, from each named method's energies on r²SCAN+rVV10's structures, with a value for each temperature. The spread is the range of the methods' logarithms. rev-vdW-DF2 and optB88-vdW are close kin, so their agreement shows little. Gases are ideal, with their translation, rigid rotation, symmetry number and spin. Calculated vibrations are r²SCAN+rVV10's harmonic ones, of the whole molecule and of the surface's light atoms that it engages. A small imaginary one counts as real, and any under 50 cm⁻¹ is raised to that. Every site is taken to cover 0.2 nm², to match the calculated one, to ignore its neighbours and to trap each molecule that strikes it while it's empty. Desorption follows from that by detailed balance. “At once” marks a constant over kT/h, about 10¹³ s⁻¹, where this theory fails and no spread is given. A reaction's rate is how fast an unreacted site is converted for good, if that were its only reaction. A layer's group that leaves as a molecule counts as lost only once it's in the gas. Tunnelling, other conformers and a weakly bound molecule's free gliding are left out, so the spread isn't the whole error. These are single steps on an ideal face, and not rates of growth.", "celsius": [150, 250, 350, 450], "reactions": [{"equation": "C₃H₉OSi* + H* → C₃H₁₀OSi", "vibrations": "calculated", "over_its_transition_state": {"log10_prefactor_per_second_at_250_C": 13.3, "arrhenius_activation_energy_eV_at_250_C": {"r²SCAN+rVV10": 0.62, "rev-vdW-DF2": 0.48, "optB88-vdW": 0.51}, "log10_rate_constant_per_second": {"r²SCAN+rVV10": [5.9, 7.3, 8.3, 9.0], "rev-vdW-DF2": [7.6, 8.7, 9.4, 10.0], "optB88-vdW": [7.2, 8.4, 9.2, 9.8], "spread": [1.7, 1.4, 1.1, 1.0]}}, "log10_reverse_rate_constant_per_second": {"r²SCAN+rVV10": [9.2, 9.9, 10.4, 10.7], "rev-vdW-DF2": [9.6, 10.2, 10.6, 10.9], "optB88-vdW": [9.3, 10.0, 10.4, 10.8], "spread": [0.4, 0.3, 0.2, 0.2]}, "desorption_of_its_by_product": {"log10_prefactor_per_second_at_250_C": 18.8, "arrhenius_activation_energy_eV_at_250_C": {"r²SCAN+rVV10": 1.63, "rev-vdW-DF2": 1.28, "optB88-vdW": 1.56}, "log10_rate_constant_per_second": {"r²SCAN+rVV10": [-0.7, 3.0, 5.5, 7.3], "rev-vdW-DF2": [3.5, 6.4, 8.4, 9.8], "optB88-vdW": [0.2, 3.7, 6.1, 7.9], "spread": [4.2, 3.4, 2.9, 2.5]}}, "log10_rate_per_site_per_second": {"r²SCAN+rVV10": [-4.1, 0.4, 3.4, 5.6], "rev-vdW-DF2": [1.5, 4.9, 7.2, 8.8], "optB88-vdW": [-1.9, 2.2, 4.9, 6.8], "spread": [5.6, 4.5, 3.8, 3.2]}}]}, "notes_on_the_results": {"doubts": ["This is one patch of 1.6 nm², whose sites differ from each other and from other patches', and it has many forms of much the same energy. Its thickness and oxygen content were set, and not calculated. In r²SCAN+rVV10 some of its Ru have weak moments, which weren't checked against a measurement.", "The step C₃H₉OSi* + H* → C₃H₁₀OSi uses up a cell's 2 remaining acidic H, so by itself it can take at most 2 of its 4 molecules, and only thins the layer.", "The layer is crowded, in that its weakest molecule gains 0.6 eV less than a lone one in r²SCAN+rVV10. Any one molecule's loss can relieve that, so a fast loss may only thin the layer."]}, "run_times": ["r²SCAN+rVV10 relaxation, with the learned potential PET-MAD choosing the steps, 2 runs (165 to 180 atoms): 1,370 to 1,544 s each on 16 vCPUs (AMD EPYC).", "r²SCAN+rVV10 single point, with a search for lower electronic states, 6 runs (165 to 180 atoms): 1,268 to 9,607 s each on 16 vCPUs (AMD EPYC, Intel Xeon).", "search for the step's paths with the learned potential PET-MAD and D3(BJ) (180 atoms): 3,345 s on 32 vCPUs (AMD EPYC).", "a run of the DFT code that needed more memory, 12 runs (180 atoms): 1,751 to 12,892 s each on 16 vCPUs (AMD EPYC, Intel Xeon).", "r²SCAN+rVV10 search for saddles and their ends in the DFT code, with the learned potential PET-MAD choosing the steps (180 atoms): 27,534 s on 32 vCPUs (Intel Xeon).", "r²SCAN+rVV10 relaxation, with the learned potential PET-MAD choosing the steps (180 atoms): 3,692 s on 32 vCPUs (Intel Xeon).", "r²SCAN+rVV10 relaxation of a molecule in the DFT code, with the learned potential PET-MAD choosing the steps (15 atoms): 33 s on 8 vCPUs (Intel Xeon).", "r²SCAN+rVV10 single point of a molecule in the DFT code, with a search for lower electronic states (15 atoms): 45 s on 8 vCPUs (Intel Xeon).", "rev-vdW-DF2 single point of a molecule in the DFT code, with a search for lower electronic states (15 atoms): 62 s on 8 vCPUs (Intel Xeon).", "optB88-vdW single point of a molecule in the DFT code, with a search for lower electronic states (15 atoms): 67 s on 8 vCPUs (Intel Xeon).", "RPBE single point of a molecule in the DFT code, with a search for lower electronic states (15 atoms): 37 s on 8 vCPUs (Intel Xeon).", "rev-vdW-DF2 single point, with a search for lower electronic states (180 atoms): 1,715 s on 16 vCPUs (Intel Xeon).", "optB88-vdW single point, with a search for lower electronic states (180 atoms): 1,580 s on 16 vCPUs (Intel Xeon).", "RPBE single point, with a search for lower electronic states (180 atoms): 1,010 s on 16 vCPUs (AMD EPYC).", "rev-vdW-DF2 single points on 3 structures in the DFT code, with a search for lower electronic states (180 atoms): 3,474 s on 16 vCPUs (Intel Xeon).", "optB88-vdW single points on 3 structures in the DFT code, with a search for lower electronic states (180 atoms): 2,426 s on 16 vCPUs (Intel Xeon).", "RPBE single points on 3 structures in the DFT code, with a search for lower electronic states (180 atoms): 2,183 s on 16 vCPUs (AMD EPYC).", "r²SCAN+rVV10 force constants by finite differences in the DFT code, 10 runs (180 atoms): 2,578 to 12,088 s each on 32 vCPUs (AMD EPYC, Intel Xeon).", "r²SCAN+rVV10 force constants by finite differences in the DFT code (165 atoms): 5,093 s on 16 vCPUs (Intel Xeon).", "r²SCAN+rVV10 force constants by finite differences in the DFT code (15 atoms): 644 s on 8 vCPUs (Intel Xeon)."]}